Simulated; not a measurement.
{"formula": "SrMg2Cu4", "space_group": "I4/mcm", "property": "electric field gradients and quadrupole couplings", "method": {"name": "r²SCAN", "program": "dft", "known_error": "In our tests on 74 crystals, 83 quadrupole couplings of various elements lay typically 10% from the measured ones, and within 25% four times in five, though small ones can be far off."}, "notes": ["The gradients are for atoms at rest. Vzz is the tensor's principal value of largest size. A coupling is the size of eQVzz/h, for the isotope's tabulated quadrupole moment Q (Stone, IAEA, INDC(NDS)-0833, 2021)."], "caution": "Some of these results are doubtful; see the notes after them.", "structure": {"cell": {"a": 8.028, "c": 8.01}, "sites": [["Sr", "4a", 0, 0, 0.25], ["Mg", "8h", 0.1727, 0.6727, 0], ["Cu", "16l", 0.1208, 0.6208, 0.345]], "relaxed_in": "r²SCAN", "starting_structure": "a calculated one from the Alexandria database"}, "values": {"sites": {"Sr": {"Vzz_1e21_V_per_m2": 7.93, "asymmetry": 0.0, "isotope": "87Sr", "quadrupole_coupling_size_MHz": 58.5, "highest_NQR_line_MHz": 9.75}, "Mg": {"Vzz_1e21_V_per_m2": 1.41, "asymmetry": 0.59, "isotope": "25Mg", "quadrupole_coupling_size_MHz": 6.79, "highest_NQR_line_MHz": 1.92}, "Cu": {"Vzz_1e21_V_per_m2": -3.44, "asymmetry": 0.21, "Vzz_axis": "at 36° to its shortest bond (to Cu)", "isotope": "63Cu", "quadrupole_coupling_size_MHz": 18.3, "highest_NQR_line_MHz": 9.22}}}, "ground_state": {"method": "r²SCAN", "program": "dft", "energy_above_hull_meV_per_atom": 61, "magnetic_order": "none"}, "notes_on_the_results": {"notes": ["By Löwdin's projections, Cu's d orbitals hold 9.83 electrons, and dxy + dx²−y² − (dxz + dyz)/2 − dz² is +0.02, with z along the axis of Vzz. These counts move charge from anions to cations, so they compare only between sites with like neighbours, and to about 0.03 electron. A positive imbalance makes Vzz more positive, but uneven p orbitals, which aren't counted, often outweigh it.", "At Sr and Mg, a coarser mesh of k-points may change the gradient by up to a quarter, or by 0.04 × 10²¹ V/m² where it is small."]}, "run_times": {"this_property": ["r²SCAN single point with electric field gradients (14 atoms, 9×9×9 k-mesh): 14 s on 16 vCPUs (AMD EPYC).", "r²SCAN single point with electric field gradients (14 atoms, 7×7×7 k-mesh): 18 s on 4 vCPUs (AMD EPYC).", "r²SCAN single point (14 atoms, 7×7×7 k-mesh): 66 s on 4 vCPUs (Intel Xeon).", "Together these used 9.3 vCPU-minutes."]}}